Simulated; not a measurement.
{"formula": "Y6RhSn2", "space_group": "P-62m", "property": "Mössbauer parameters", "of": {"nucleus": "119Sn"}, "method": {"name": "r²SCAN", "program": "dft", "known_error": "In our tests its isomer shifts missed 27 measured ones by 0.12 mm/s on average, and its splittings were typically a quarter off, and too large for tin(II)."}, "notes": ["The parameters are for atoms at rest. Velocities are for the γ ray of 23.87 keV. The splitting has the sign of eQVzz, for the excited level's tabulated quadrupole moment Q of −132 mb (Stone, IAEA, INDC(NDS)-0833, 2021).", "The hyperfine field rests on the calculated magnetic order, leaves out its orbital and dipolar parts, and isn't given as a value. At Sb in Pd₂MnSb it was 15% too large (Phys. Rev. C 13, OSTI 7362589).", "The isomer shift is against CaSnO₃ or SnO₂, from the density at the nucleus by a straight line that is fitted to the measured shifts of 27 sites. How well it ranks similar crystals hasn't been tested.", "Spin–orbit coupling is left out, which can move the gradients at and beside Sn. In our tests it moved some heavy elements' by next to nothing, and Bi's in Bi₂Se₃ by over half.", "The gradients are those of the magnetic state, whose order, uneven filling of the orbitals or slight distortion can give a site a gradient or an asymmetry that the structure's symmetry forbids.", "The remaining notes are on the crystal's structure and ground state.", "r²SCAN can give a metal moments that are too large, or that the real one lacks, and can choose the wrong order."], "values": {"sites": {"Sn": {"isomer_shift_mm_per_s": 1.79, "quadrupole_splitting_mm_per_s": -0.58, "Vzz_1e21_V_per_m2": 6.98, "asymmetry": 0, "Vzz_axis": "along c", "contact_hyperfine_field_T": null}}}, "structure": {"cell": {"a": 8.385, "c": 4.098}, "sites": [["Y", "3f", 0.4039, 0, 0], ["Y", "3g", 0.7587, 0, 0.5], ["Rh", "1a", 0, 0, 0], ["Sn", "2d", "1/3", "2/3", 0.5]], "relaxed_in": "r²SCAN", "starting_structure": "a calculated one from the Alexandria database"}, "ground_state": {"method": "r²SCAN", "program": "dft", "energy_above_hull_meV_per_atom": 50, "magnetic_order": "ferromagnetic"}, "notes_on_the_results": {"notes": ["At Sn the calculation gives a contact hyperfine field of −1.2 T, counted as positive along the crystal's net spin moment.", "By Löwdin's projections, Sn's valence shell holds 1.37 s and 3.35 p electrons, of which the p orbital along the axis of Vzz holds 1.05 electrons, and the two across it 1.15 each on average. These counts move charge from anions to cations, so they compare only between sites with like neighbours, and to about 0.03 electron. In our tests an imbalance of under 0.2 electron followed the gradient poorly. In a few test crystals an s electron was worth about +3.6 mm/s of shift, and a p electron −0.4."]}, "run_times": {"this_property": ["r²SCAN single point with electric field gradients, 2 runs (9 atoms, spin-polarised): 63 s (1,024 k-points) and 81 s (2,000 k-points) on 16 vCPUs (AMD EPYC).", "r²SCAN single point (9 atoms, 432 k-points, spin-polarised): 1.7 min on 4 vCPUs (AMD EPYC).", "Together these used 45 vCPU-minutes."]}}